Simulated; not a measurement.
{"material": "P4₂/mnm MgF₂(100) on monolayer MoS₂", "what": "A dielectric film's permittivity, and the inverse capacitance of its ideal interface, calculated in r²SCAN+rVV10", "check_against_measurements": "The interface capacitance from this method failed its check against measurements, so it is only an ideal, abrupt interface's and shouldn't be taken for a real device's. On six measured capacitors it did worse than guessing, being about 60 m²/F too low for two of amorphous Al₂O₃, for which sapphire stood in, and from 7 too low to 9 too high for the others. The permittivities were far better than guessing, but also missed the bars that were set beforehand: the static one through a few crystals with soft modes, and the electronic one narrowly.", "cell": {"method": "Both lattices are from r²SCAN+rVV10 in VASP, and the channel is strained to fit the film. This is the pair's smallest fit, whose faces needn't be those that would grow. The learned potential PET-MAD, with D3's dispersion, relaxed 32 placings and chose the endings and how the two lie, on a thicker channel that was then cut to one layer. r²SCAN+rVV10 in our DFT code then relaxed the stack to 0.01 eV/Å, within any symmetry that it nearly had, and with the channel's furthest plane of atoms held where that potential left it. The DFT runs have no spin. It wasn't searched for unstable modes, and nothing tests whether the two would react.", "film": {"bulk_lattice_lengths_A": [4.586, 4.586, 3.027], "atoms": 240, "thickness_between_outer_atoms_A": 22.7, "plane_at_the_interface_before_relaxing": "8 F"}, "channel": {"bulk_lattice_lengths_A": [3.175, 3.175, 12.402], "atoms": 39, "thickness_between_outer_atoms_A": 3.2, "plane_at_the_interface_before_relaxing": "13 S", "strain_in_the_plane": "+0.3% and −2.5%"}, "shortest_distance_across": "2.99 Å, from the channel's S to the film's F"}, "warnings": ["The film meets the channel with a bare cut of its crystal, whose atoms lack neighbours. A real, passivated face may lie further off, and each Å of vacuum adds 11.3 m²/F."], "definitions": "The permittivity is along the film's normal. For a film of thickness t, 1/C per area is t/(ε ε₀) plus this one interface's inverse capacitance, and a capacitor's other interface adds its own. t counts from where the film would begin if all its atoms had the density of its middle, and each Å by which that plane is moved into the film adds 11.29/ε m²/F. A negative value only means that the film acts thinner than t. The added oxide thickness is the same quantity in Å of SiO₂. The channel's quantum capacitance is left out, and is a further term in series, which can be far larger. Here t counts from 2.60 Å above the channel's highest atom. Our DFT code's own output counts t from the input's dielectric_boundary, midway between the two sides, so it prints another value.", "with_relaxed_ions": {"method": "r²SCAN+rVV10, with electrons drawn in by a charged sheet over the film. The ions relax in its field, at 0 K, with the film free along its normal and in shear but clamped in its plane. Constant forces cancel those that the first relaxation left.", "program": "our DFT code", "no_value": "It ran out of memory."}, "with_frozen_ions": {"method": "r²SCAN+rVV10, on 6×3 k-points with 0.026 eV of Fermi–Dirac smearing. A charged sheet over the film draws in 3×10¹² electrons per cm², and the values come from a straight line through the potential's change in the film. The ions are frozen.", "program": "Our DFT code (PAW, 500 eV)", "known_error": "The permittivity was 5% too high on average, against 36 measured crystals. This inverse capacitance wasn't compared with measurements. A k-mesh twice as fine moved it by up to 0.3 m²/F on ten electrodes. VASP repeated it within 0.5 on five of the six stacks that had a value in both codes.", "errors_from_the_lines_bend_and_any_leak_alone": {"permittivity": 0.0001, "inverse_capacitance_m2_per_F": 0.005}, "electronic_permittivity": 1.96, "inverse_interface_capacitance_m2_per_F": 16.2, "added_oxide_thickness_A": 5.6}, "bulk_crystal": {"method": "The dielectric response of the film's bulk crystal in r²SCAN+rVV10, along the film's normal, at 0 K and in a fixed cell", "program": "our DFT code", "known_error": "Against measurements, the electronic value was 5% too high on average (41 crystals). The static one was a median of 5% off (43), but up to 60% too high where a mode is soft, and over three times too high in rutile.", "pressure_at_this_lattice_GPa": 1.2, "static_permittivity": 5.29, "electronic_permittivity": 1.96}, "structure": {"about": "As relaxed above. The first 240 atoms are the film's.", "cell_in_the_plane_A": [[3.027, 4.586], [-18.16, 9.173]], "symbols": "F Mg F F Mg F F Mg F F Mg F F Mg F F Mg F F Mg F F Mg F F Mg F F Mg F F Mg F F Mg F F Mg F F Mg F F Mg F F Mg F F Mg F F Mg F F Mg F F Mg F F Mg F F Mg F F Mg F F Mg F F Mg F F Mg F F Mg F F Mg F F Mg F F Mg F F Mg F F Mg F F Mg F F Mg F F Mg F F Mg F F Mg F F Mg F F Mg F F Mg F F Mg F F Mg F F Mg F F Mg F F Mg F F Mg F F Mg F F Mg F F Mg F F Mg F F Mg F F Mg F F Mg F F Mg F F Mg F F Mg F F Mg F F Mg F F Mg F F Mg F F Mg F F Mg F F Mg F F Mg F F Mg F F Mg F F Mg F F Mg F F Mg F F Mg F F Mg F F Mg F F Mg F F Mg F F Mg F F Mg F F Mg F F Mg F F Mg F F Mg F S Mo S S Mo S S Mo S S Mo S S Mo S S Mo S S Mo S S Mo S S Mo S S Mo S S Mo S S Mo S S Mo S", "positions_A": "-15.10 10.73 34.75; -13.58 11.36 33.80; -15.10 12.45 32.97; -13.58 10.09 32.33; -15.10 9.13 31.48; -13.58 12.77 30.60; -15.10 10.48 30.04; -13.58 11.42 29.16; -15.10 12.35 28.27; -13.58 10.05 27.74; -15.10 9.13 26.85; -13.58 12.79 25.95; -15.10 10.50 25.43; -13.58 11.42 24.54; -15.10 12.34 23.64; -13.58 10.05 23.12; -15.10 9.13 22.22; -13.58 12.79 21.33; -15.10 10.50 20.81; -13.58 11.42 19.91; -15.10 12.35 19.03; -13.58 10.06 18.49; -15.09 9.12 17.60; -13.58 12.77 16.73; -15.09 10.47 16.16; -13.58 11.42 15.29; -15.09 12.40 14.46; -13.58 10.17 13.78; -15.09 9.07 12.97; -16.60 8.42 12.03; -12.07 10.73 34.75; -10.56 11.36 33.80; -15.10 7.86 32.97; -10.56 10.09 32.33; -12.07 9.13 31.48; -13.58 8.19 30.60; -12.07 10.48 30.04; -10.56 11.42 29.16; -15.10 7.76 28.27; -10.56 10.05 27.74; -12.07 9.13 26.85; -13.58 8.21 25.95; -12.07 10.50 25.43; -10.56 11.42 24.54; -15.10 7.75 23.64; -10.56 10.05 23.12; -12.07 9.13 22.22; -13.58 8.20 21.33; -12.07 10.50 20.81; -10.55 11.42 19.91; -15.09 7.76 19.03; -10.55 10.06 18.49; -12.07 9.12 17.60; -13.58 8.18 16.73; -12.06 10.47 16.15; -13.58 6.84 15.28; -15.09 7.81 14.45; -10.55 10.16 13.77; -12.05 9.07 12.97; -13.57 8.39 12.07; -9.04 6.15 34.75; -7.53 6.78 33.80; -9.04 7.86 32.97; -7.53 5.51 32.33; -9.04 4.54 31.48; -7.53 8.19 30.60; -9.04 5.90 30.04; -7.53 6.83 29.16; -9.04 7.76 28.27; -7.53 5.47 27.74; -9.04 4.54 26.85; -7.53 8.21 25.95; -9.04 5.91 25.43; -7.53 6.83 24.54; -9.04 7.75 23.64; -7.53 5.46 23.12; -9.04 4.54 22.22; -7.53 8.20 21.33; -9.04 5.91 20.81; -7.53 6.83 19.91; -9.04 7.76 19.02; -7.53 5.47 18.48; -9.04 4.54 17.60; -7.53 8.18 16.72; -9.04 5.89 16.15; -7.53 6.84 15.28; -9.04 7.81 14.44; -7.53 5.58 13.78; -6.02 9.08 12.96; -7.53 8.40 12.03; -12.07 6.15 34.75; -10.56 6.78 33.80; -12.07 7.86 32.97; -10.56 5.51 32.33; -9.04 9.13 31.48; -10.56 8.19 30.60; -9.04 10.48 30.04; -10.56 6.83 29.16; -12.07 7.76 28.27; -10.56 5.47 27.74; -9.04 9.13 26.85; -10.56 8.21 25.95; -9.04 10.50 25.43; -10.56 6.83 24.54; -12.07 7.75 23.64; -10.56 5.46 23.12; -9.04 9.13 22.22; -10.56 8.20 21.33; -9.04 10.50 20.81; -10.55 6.83 19.91; -12.07 7.76 19.02; -10.55 5.47 18.49; -9.04 9.12 17.60; -10.55 8.18 16.73; -9.04 10.47 16.15; -10.55 6.84 15.28; -12.06 7.81 14.45; -10.55 5.58 13.77; -9.04 9.07 12.96; -10.55 8.39 12.03; -6.02 6.15 34.75; -4.50 6.78 33.80; -6.02 7.86 32.97; -4.50 5.51 32.33; -6.02 4.54 31.48; -4.50 8.19 30.60; -6.02 5.90 30.04; -4.50 6.83 29.16; -6.02 7.76 28.27; -4.50 5.47 27.74; -6.02 4.54 26.85; -4.50 8.21 25.95; -6.02 5.91 25.43; -4.50 6.83 24.54; -6.02 7.75 23.64; -4.50 5.46 23.12; -6.02 4.54 22.22; -4.50 8.21 21.33; -6.02 5.91 20.81; -4.50 6.83 19.91; -6.02 7.76 19.02; -4.50 5.47 18.48; -6.02 4.54 17.60; -4.50 8.18 16.72; -6.02 5.88 16.15; -4.51 6.84 15.28; -6.02 7.81 14.44; -4.50 5.58 13.76; -6.02 4.48 12.97; -7.53 3.83 12.02; -2.99 6.15 34.75; -1.48 6.78 33.80; -6.02 3.27 32.97; -1.48 5.51 32.33; -2.99 4.54 31.48; -4.50 3.60 30.60; -2.99 5.90 30.04; -1.48 6.83 29.16; -6.02 3.17 28.27; -1.48 5.47 27.74; -2.99 4.54 26.85; -4.50 3.62 25.95; -2.99 5.91 25.43; -1.48 6.83 24.54; -6.02 3.17 23.64; -1.48 5.46 23.12; -2.99 4.54 22.22; -4.50 3.62 21.33; -2.99 5.91 20.81; -1.48 6.84 19.91; -6.02 3.18 19.02; -1.48 5.47 18.48; -2.99 4.54 17.60; -4.50 3.60 16.73; -2.99 5.89 16.15; -4.51 2.25 15.28; -6.02 3.23 14.45; -1.48 5.57 13.79; -3.00 4.48 12.96; -4.52 3.76 12.07; 0.04 1.56 34.75; -16.61 11.36 33.80; 0.04 3.27 32.97; -16.61 10.09 32.33; 0.04 -0.04 31.48; 1.55 3.60 30.60; 0.04 1.31 30.04; 1.55 2.25 29.16; 0.04 3.17 28.27; -16.61 10.05 27.74; 0.04 -0.04 26.85; 1.55 3.62 25.95; 0.04 1.33 25.43; 1.55 2.25 24.54; 0.04 3.17 23.64; -16.61 10.05 23.12; 0.04 -0.05 22.22; 1.55 3.62 21.33; 0.04 1.32 20.81; 1.55 2.25 19.91; 0.04 3.17 19.02; -16.61 10.06 18.49; 0.04 -0.05 17.60; 1.55 3.60 16.73; 0.04 1.30 16.15; 1.55 2.25 15.29; 0.03 3.22 14.45; -16.60 10.15 13.79; -15.09 13.65 12.98; 1.55 3.75 12.10; -2.99 1.56 34.75; -1.48 2.19 33.80; -2.99 3.27 32.97; -1.48 0.92 32.33; 0.04 4.54 31.48; -1.48 3.60 30.60; 0.04 5.90 30.04; -1.48 2.25 29.16; -2.99 3.17 28.27; -1.48 0.88 27.74; 0.04 4.54 26.85; -1.48 3.62 25.95; 0.04 5.91 25.43; -1.48 2.25 24.54; -2.99 3.17 23.64; -1.48 0.87 23.12; 0.04 4.54 22.22; -1.48 3.62 21.33; 0.04 5.91 20.81; -1.48 2.25 19.91; -2.99 3.18 19.02; -1.48 0.88 18.49; 0.04 4.54 17.60; -1.48 3.60 16.73; 0.04 5.88 16.15; -1.48 2.25 15.29; -2.99 3.22 14.44; -1.47 1.00 13.76; 0.03 4.48 12.98; -1.48 3.86 12.01; -11.46 9.61 6.07; -9.68 9.50 7.66; -11.49 9.63 9.20; -8.91 7.85 6.10; -7.11 7.74 7.67; -8.91 7.86 9.23; -11.69 6.43 6.09; -9.91 6.33 7.67; -11.72 6.45 9.23; -6.35 6.10 6.09; -4.55 5.98 7.64; -6.33 6.08 9.23; -9.14 4.68 6.10; -7.34 4.56 7.66; -9.13 4.68 9.23; -3.80 4.35 6.05; -1.98 4.21 7.59; -3.75 4.32 9.17; -3.57 7.51 6.07; -4.78 2.80 7.61; -3.52 7.49 9.20; -1.23 2.57 6.00; 0.57 2.44 7.56; -1.21 2.55 9.14; -1.00 5.75 6.02; 0.81 5.62 7.57; -0.97 5.73 9.16; -16.81 9.96 6.01; -15.03 9.85 7.59; -16.84 9.98 9.14; 1.57 3.98 6.00; -14.80 13.03 7.57; 1.57 3.97 9.12; -14.25 8.19 6.04; -12.48 8.09 7.64; -14.29 8.21 9.17; -14.02 11.37 6.02; -12.24 11.26 7.61; -14.05 11.38 9.16"}, "run_times": ["structure search with the learned potential PET-MAD and D3 (318 atoms): 511 s on 16 vCPUs (AMD EPYC).", "r²SCAN+rVV10 relaxation of the stack in our DFT code (279 atoms): 921 s on 32 vCPUs (AMD EPYC).", "r²SCAN+rVV10 gating of the stack with frozen ions in our DFT code (279 atoms): 1,464 s on 60 vCPUs (Intel Xeon).", "r²SCAN+rVV10 gating of the stack in our DFT code, with no result: 5,137 s on 60 vCPUs (Intel Xeon).", "r²SCAN+rVV10 dielectric response of the bulk crystal in our DFT code (6 atoms): 23 s on 16 vCPUs (AMD EPYC)."]}